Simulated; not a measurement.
{"formula": "LaMg6Ag4", "space_group": "P-6m2", "property": "optical response and colour of a metal", "method": {"name": "r²SCAN", "program": "dft", "known_error": "In our tests on 21 metals, its reflectance near 633 nm missed the measured one by 4 percentage points in the median, but by 19 to 28 in copper, TiN and AuAl₂, and in an earlier test by 38 in VN."}, "notes": ["The spectrum is that of independent particles, without local fields or spin–orbit coupling. The free electrons' damping isn't calculated, but taken as 0.1 eV. The transitions between bands are smeared by 0.1 eV, and their lifetimes, which would smooth peaks and dips, are left out.", "A reflectance is a flat surface's at normal incidence, and the colour is that of its mirror reflection in daylight. They and ε are means over polarisations. The film is free-standing and has that mean ε, and the sunlight is AM1.5G. The sphere is far smaller than the wavelength, and a value for a range is a mean over photon energy. The dip is the lowest clear local minimum from 390 to 750 nm, and its place is only rough.", "r²SCAN puts the filled d bands of Ag too high, so any transitions from them begin too low, in a true metal by some tenths of an eV. r²SCAN misplaces the f levels of La, so the transitions from or to them are unreliable.", "The lowest plasmon is taken as the first energy at which ε₁ rises through zero with an ε₂ under 2, or under 5 if that zero is sharp. The strongest peak of energy loss can lie far higher. Over 8 eV ε₁ often grazes zero, so the plasmon can be many eV wide, and another zero could have counted. Its energy hasn't been tested against measurement."], "structure": {"cell": {"a": 7.919, "c": 4.375}, "sites": [["La", "1a", 0, 0, 0], ["Mg", "3j", 0.5331, 0.4669, 0], ["Mg", "3k", 0.2016, 0.7984, 0.5], ["Ag", "1c", "1/3", "2/3", 0], ["Ag", "3k", 0.7972, 0.2028, 0.5]], "relaxed_in": "r²SCAN", "starting_structure": "a calculated one from the Alexandria database"}, "values": {"unscreened_plasma_energy_of_free_electrons_eV": 4.69, "least_unscreened_plasma_energy_over_polarisations_eV": 4.04, "polarisation_of_plasmon_and_onset": "along c", "lowest_plasmon_eV": 9.71, "interband_onset_eV": null, "reflectance_percent": {"450 nm": 59, "550 nm": 65, "633 nm": 74, "650 nm": 74}, "permittivity_at_633_nm": {"ε1": -13, "ε2": 11}, "dip_in_reflectance": {"wavelength_nm": 490, "reflectance_percent": 55}, "interband_ε2": {"0.5 eV": 110, "0.75 eV": 59, "1 eV": 32, "1.25 eV": 25, "1.5 eV": 19, "2 eV": 10, "3 eV": 9.3, "5 eV": 2.9}, "plasmonic_quality_−ε1/ε2_at_633_nm": 1.2, "colour_CIELAB": {"L*": 85, "a*": 6, "b*": 7, "C*": 9}, "sunlight_absorbed_by_an_opaque_piece_percent": 27, "daylight_through_a_10_nm_film_percent": 38, "width_of_hyperbolic_range_eV": 0.0, "absorption_of_a_small_sphere_in_water_um2_per_um3": {"400 to 700 nm": 22, "700 to 1350 nm": 3.5}, "mean_interband_ε2_from_800_to_2500_nm": 42}, "ground_state": {"method": "r²SCAN", "program": "dft", "energy_above_hull_meV_per_atom": 21, "magnetic_order": "none"}, "notes_on_the_results": {"notes": ["The free electrons' plasma energy is 4.69 eV (4.0 across c and 5.8 along c). The plasmon is given for light polarised along c, where the crystal conducts best. With the transitions between bands, the lowest plasmon lies at 9.71 eV, where that polarisation's ε₁ rises through zero and ε₂, with the free electrons' part, is 0.92.", "Up to 8 eV, the mean ε₂ of the transitions between bands has a local peak of 11 at 2.7 eV. For light polarised along c, the ε₂ of the transitions between bands is already over 1 at 0.3 eV, the lowest energy that is looked at, so no onset is given. A clear window, in which it stays under 1 just above the plasmon, is looked for only where the plasmon lies under 5 eV.", "At 633 nm, by axis, ε is −11 + 13i across c and −17 + 6.9i along c. Depending on the polarisation, it reflects 69% across c and 84% along c, a contrast of 16 points by the unrounded values.", "The absorption of a small sphere of it in water has no strong, clear peak between 0.5 and 5 eV, but rises to 175 μm² per μm³ by 5 eV. The sphere's plasmon needs ε₁ near −3.5 and a small ε₂."]}, "run_times": {"this_property": ["r²SCAN single point with independent-particle optics (11 atoms, 360 k-points, 157 bands, k·p interpolation between the k-points): 2.0 min on 4 vCPUs (AMD EPYC)."]}}